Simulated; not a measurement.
{"formula": "BaAu2In", "space_group": "R-3m", "property": "electric field gradients and quadrupole couplings", "method": {"name": "r²SCAN", "program": "dft", "known_error": "These runs use's own PAW data, which differ from the ground state's."}, "notes": ["The gradients are for atoms at rest. Vzz is the tensor's principal value of largest size. A coupling is the size of eQVzz/h, for the isotope's tabulated quadrupole moment Q (Stone, IAEA, INDC(NDS)-0833, 2021).", "Spin–orbit coupling is left out, which can move the gradients at and beside Au and In. In our tests it moved some heavy elements' by next to nothing, and Bi's in Bi₂Se₃ by over half."], "caution": "Some of these results are doubtful; see the notes after them.", "values": {"sites": {"Ba": {"Vzz_1e21_V_per_m2": -8.93, "asymmetry": 0.0, "isotope": "137Ba", "quadrupole_coupling_size_MHz": 51.0, "highest_NQR_line_MHz": 25.5}, "Au": {"Vzz_1e21_V_per_m2": 25.2, "asymmetry": 0.0, "Vzz_axis": "along c", "isotope": "197Au", "quadrupole_coupling_size_MHz": 333, "highest_NQR_line_MHz": 166}, "In": {"Vzz_1e21_V_per_m2": 13.5, "asymmetry": 0.0, "isotope": "115In", "quadrupole_coupling_size_MHz": 252, "highest_NQR_line_MHz": 42.0}}}, "structure": {"cell": {"a": 4.79, "c": 16.804}, "sites": [["Ba", "3a", 0, 0, 0], ["Au", "6c", 0, 0, 0.2041], ["In", "3b", 0, 0, 0.5]], "relaxed_in": "r²SCAN", "starting_structure": "a guess, made by putting other elements into a known structure and scaling its cell"}, "ground_state": {"method": "r²SCAN", "program": "dft", "energy_above_hull_meV_per_atom": 79, "magnetic_order": "none"}, "notes_on_the_results": {"notes": ["By Löwdin's projections in the DFT code, Au's d orbitals hold 9.69 electrons, and dxy + dx²−y² − (dxz + dyz)/2 − dz² is −0.03, with z along the axis of Vzz. These counts move charge from anions to cations, so they compare only between sites with like neighbours, and to about 0.03 electron. A positive imbalance makes Vzz more positive, but uneven p orbitals, which aren't counted, often outweigh it.", "The gradient at Au is less sure than the known error says. Those of linear gold(I) were 11 to 38% too small, and those of square-planar gold(III) up to 1.9 mm/s off, most of all where the measured one is near zero.", "At Ba and In, a coarser mesh of k-points may change the gradient by up to a quarter, or by 0.04 × 10²¹ V/m² where it is small.", "The remaining notes are on the crystal's structure and ground state.", "Another structure of this formula, one from Alexandria in space group Pnma, lies 36 meV per atom below the crystal."]}, "run_times": {"this_property": ["r²SCAN single point with electric field gradients (4 atoms, 10,976 k-points): 94 s on 4 vCPUs (Intel Xeon).", "r²SCAN single point with electric field gradients on a coarser k-mesh as a check (4 atoms, 4,500 k-points): 80 s on 4 vCPUs (Intel Xeon).", "r²SCAN single point (4 atoms, 1,960 k-points): 55 s on 4 vCPUs (Intel Xeon).", "Together these used 15 vCPU-minutes."]}}